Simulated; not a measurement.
{"formula": "CsH3PO3F", "space_group": "P2_1/c", "property": "Bader charges", "method": {"name": "r²SCAN+rVV10, with Bader's analysis of the density", "program": "our DFT code", "known_error": "In our tests on over 100 crystals, our DFT code's and VASP's mean charges of an element differed by 0.01 e in the median, and by about 0.3 e at most, in perchlorates, where our DFT code's match a calculation with all the electrons."}, "notes": ["Sites are numbered by element in the order of the structure's list, and are given only where an element's atoms differ by 0.05 e or more.", "A Bader charge is not an oxidation state: in a salt it's usually smaller, and in an alloy it also counts how the atoms share the space.", "Our own script averages the atoms' charges, and gives any maximum of the density on a bond between two like atoms of a non-metal or metalloid to those atoms.", "The remaining notes are on the crystal's structure and ground state.", "The gap in r²SCAN+rVV10 is typically 20 to 30% too narrow, by our tests."], "structure": {"cell": {"a": 5.521, "b": 4.825, "c": 18.029, "beta": 91.04}, "sites": [["Cs", "4e", 0.2195, 0.1689, 0.4146], ["H", "4e", 0.1688, 0.0756, 0.2271], ["H", "4e", 0.2493, 0.5317, 0.5551], ["H", "4e", 0.3214, 0.5964, 0.2422], ["P", "4e", 0.2979, 0.2256, 0.1739], ["O", "4e", 0.183, 0.1756, 0.0981], ["O", "4e", 0.2451, 0.5394, 0.1924], ["O", "4e", 0.4363, 0.6578, 0.3179], ["F", "4e", 0.2854, 0.6917, 0.5182]], "relaxed_in": "r²SCAN+rVV10", "starting_structure": "a measured one from the Crystallography Open Database"}, "values": {"mean_charges_e": {"Cs": 0.92, "H": 0.27, "P": 3.66, "O": -1.52, "F": -0.81}, "charges_of_unlike_sites_e": {"H1": -0.59, "H2": 0.72, "H3": 0.66, "O1": -1.53, "O2": -1.49, "O3": -1.54}, "mean_basin_volumes_Å3": {"Cs": 34.2, "H": 4.1, "P": 3.8, "O": 17.6, "F": 16.8}}, "ground_state": {"method": "r²SCAN+rVV10", "program": "our DFT code", "energy_above_hull_meV_per_atom": 8, "magnetic_order": "none"}, "run_times": {"this_property": ["Our DFT code, r²SCAN+rVV10 single point with Bader charges (36 atoms, 84 k-points): 25 s on 16 vCPUs (AMD EPYC)."]}}